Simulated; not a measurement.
{"formula": "La2Ir2AsPO2", "space_group": "P4mm", "property": "Mössbauer parameters", "of": {"nucleus": "193Ir"}, "method": {"name": "r²SCAN", "program": "dft", "known_error": "These runs use's own PAW data, which differ from the ground state's."}, "notes": ["Spin–orbit coupling is left out, which can move the gradients at and beside Ir. In our tests it moved some heavy elements' by next to nothing, and Bi's in Bi₂Se₃ by over half."], "values": {"sites": {"Ir": {"isomer_shift_mm_per_s": -0.67, "quadrupole_splitting_mm_per_s": -0.73, "Vzz_1e21_V_per_m2": -4.76, "asymmetry": 0.06, "Vzz_axis": "at right angles to c"}}}, "structure": {"cell": {"a": 4.038, "c": 8.722}, "sites": [["La", "1a", 0, 0, 0], ["La", "1b", 0.5, 0.5, 0.2844], ["Ir", "2c", 0.5, 0, 0.6574], ["As", "1a", 0, 0, 0.491], ["P", "1b", 0.5, 0.5, 0.7956], ["O", "2c", 0.5, 0, 0.1449]], "relaxed_in": "r²SCAN", "starting_structure": "a calculated one from the Open Quantum Materials Database"}, "ground_state": {"method": "r²SCAN", "program": "dft", "energy_above_hull_meV_per_atom": 0, "magnetic_order": "none"}, "notes_on_the_results": {"notes": ["The parameters are for atoms at rest. Velocities are for the γ ray of 73 keV. The splitting has the sign of eQVzz, for the ground level's tabulated quadrupole moment Q of +751 mb (Stone, IAEA, INDC(NDS)-0833, 2021).", "By Löwdin's projections in the DFT code, Ir's d orbitals hold 8.06 electrons, and dxy + dx²−y² − (dxz + dyz)/2 − dz² is +0.11, with z along the axis of Vzz. These counts move charge from anions to cations, so they compare only between sites with like neighbours, and to about 0.03 electron. A positive imbalance makes Vzz more positive, but uneven p orbitals, which aren't counted, often outweigh it.", "The isomer shift is against Ir metal, from the density at the nucleus by a straight line that is fitted to the measured shifts of 7 sites. So few sites make the known error itself unsure, and five of them are complex ions, which we calculated in salts of our own choice."]}, "run_times": {"this_property": ["r²SCAN single point with electric field gradients (8 atoms, 2,700 k-points): 2.2 min on 4 vCPUs (Intel Xeon).", "r²SCAN single point with electric field gradients on a coarser k-mesh as a check (8 atoms, 1,210 k-points): 61 s on 4 vCPUs (Intel Xeon).", "r²SCAN single point (8 atoms, 576 k-points): 33 s on 4 vCPUs (AMD EPYC).", "Together these used 15 vCPU-minutes."]}}